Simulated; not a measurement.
{"material": "amorphous SiO₂/largely crystalline HfO₂ with an oxide layer of 50% La and 50% Ra", "family": "dipole layers between amorphous silica and largely crystalline hafnia", "design": {"dopant": "La", "codopant": "Ra", "share": 50}, "added_cations_1e14_per_cm2": {"La": 3.63, "Ra": 3.63}, "method": "Learned potentials made this structure. NEP89 quenched the two films, and PET-MAD relaxed them, and then, with every mass set to 25 u, melted the middle of the stack at 5000 K, held it at 3200 K for 4.5 ps, cooled it to 1400 K in 9 ps and then to 100 K, and relaxed it. r²SCAN at 500 eV (PAW, Γ point, dipole correction) then relaxed it for up to 12 steps, towards 0.12 eV/Å. Atoms tagged 0 stayed where the potentials put them, and those tagged 2 moved as one body. The undoped stacks' and crystalline oxides' values were calculated beforehand in the DFT code, with the same PAW files. A threshold shift is the vacuum step of a blank, which is the same stack with a layer of HfO₂, less this stack's.", "check_against_measurements": "This method missed its check: for six elements, differences between mean shifts were 0.32 V off, where 0.25 was allowed and predicting no change gives 0.44. That supports a large change's direction, and not its size. The other quantities are unchecked. No measured shift was compared for Ra.", "limits": "There is no silicon channel, gate metal or fixed charge, and the layer was put at the interface by hand. The potentials have no explicit long-range electrostatics. PET-MAD's energies favour large dipoles more than r²SCAN's do, so it probably exaggerates differences between layers. The slab's free faces can set its gap. The melt's height is fixed by an assumed volume for each oxide, which the added thickness mostly repeats.", "note": "This is one small glass. Its step scatters from glass to glass by 0.6 to 1.2 V, depending on the layer, so only the mean of many is a prediction. A state's shares are as the DFT code divides it among the atoms, and another division would give other shares.", "zero_of_the_shifts": "The blank only adds HfO₂ to HfO₂, which should shift nothing, yet its vacuum step lies 0.26 ± 0.05 V from that of the stack with no layer, for an unknown cause. So the zero of these shifts is unsure by about that much, and those from the blank were mostly more negative than the measured ones.", "threshold_shift_of_all_cells_V": {"mean": -1.103, "standard_error": 0.084, "cells": 127, "mean_from_the_stack_with_no_layer": -0.842}, "left_out_of_the_mean_because": "the gap was under 0.2 eV", "r2SCAN": {"vacuum_step_hafnia_less_silica_eV": -1.52, "slab_gap_eV": 0.002, "highest_filled_state_shares": {"O": 0.94, "Si": 0.0, "Hf": 0.03, "La": 0.0, "Ra": 0.03}, "lowest_empty_state_shares": {"O": 0.93, "Si": 0.0, "Hf": 0.03, "La": 0.0, "Ra": 0.03}, "threshold_shift_V": -0.124, "largest_force_left_eV_per_angstrom": 0.085, "dopants": {"La": {"effective_coordination_number": 5.2, "oxygen_bond_angstrom": 2.423, "share_of_its_oxygens_on_Si": 0.12, "share_of_its_oxygens_on_Hf": 0.88}, "Ra": {"effective_coordination_number": 6.14, "oxygen_bond_angstrom": 2.772, "share_of_its_oxygens_on_Si": 0.17, "share_of_its_oxygens_on_Hf": 0.92}}, "Si_O_Si_bridges": 44, "oxygens_on_one_Si": 6, "O_O_bonds": 0}, "structure_from_the_learned_potentials": {"cell_angstrom": [10.5, 10.5, 30.0], "elements": "O Si Si O O Si Si O O Si O O Si O O O O O Si O O O O O O O O O Si O O Si O O O Si Si O O O Si O O O Si O O Si O O Si Si Si O Si O O O O Si O O Si Si Si O Si Si O O O O O O Hf O Hf Hf O O O O Hf Hf O Hf O O O O O O Hf Hf O O Hf Hf O O Hf O O Hf Hf O O O O Hf Hf O O Hf O O Hf O O O O O Hf O O Hf O Hf O Hf O O O O Hf O O O Hf O O O O Hf O O La O Ra Ra O O O La O La O Ra Ra La O O", "tags": "011101000001011010001111010101010000000011110111101000111001010111011001112211222121221112221211221122122221111211211122121212111222221211221121111111111111111111", "positions_angstrom": [[0.079, 10.281, 7.741], [8.773, 3.591, 11.357], [8.074, 6.19, 12.345], [1.485, 3.445, 9.823], [1.404, 2.57, 7.537], [6.84, 3.207, 9.191], [5.028, 10.358, 7.106], [2.867, 2.865, 5.427], [10.083, 4.404, 7.761], [9.795, 4.608, 6.15], [2.537, 8.238, 8.51], [6.19, 1.842, 9.777], [1.362, 2.436, 5.916], [9.371, 6.197, 13.283], [4.68, 0.382, 11.294], [9.0, 10.304, 5.582], [8.539, 7.238, 11.099], [5.268, 10.115, 8.685], [1.043, 3.939, 8.337], [8.203, 4.44, 5.798], [8.511, 9.213, 9.314], [6.788, 6.933, 12.973], [2.445, 1.886, 11.759], [0.736, 9.038, 10.213], [4.459, 1.349, 6.802], [0.069, 0.052, 12.375], [0.972, 0.906, 5.526], [6.268, 8.44, 10.908], [0.024, 10.211, 6.104], [3.844, 3.859, 11.013], [4.045, 9.175, 6.573], [3.402, 0.627, 12.268], [6.815, 3.069, 7.581], [0.403, 8.743, 5.582], [2.076, 5.134, 7.942], [9.358, 0.05, 8.794], [3.682, 5.298, 8.164], [0.218, 3.483, 5.389], [10.279, 6.094, 5.7], [7.656, 1.917, 5.463], [5.514, 7.547, 12.109], [0.736, 8.009, 12.694], [10.188, 4.292, 11.492], [3.571, 1.703, 9.419], [0.621, 7.326, 6.323], [6.048, 4.508, 9.725], [3.699, 0.98, 13.793], [4.935, 0.839, 9.765], [8.206, 9.949, 11.744], [2.228, 7.192, 6.112], [1.012, 9.308, 11.809], [4.264, 2.882, 6.273], [7.805, 0.562, 6.327], [8.265, 0.832, 7.872], [9.28, 0.685, 11.608], [7.685, 4.653, 11.974], [8.324, 3.317, 9.816], [6.435, 10.212, 6.323], [4.238, 3.925, 7.531], [4.618, 5.102, 10.251], [4.31, 6.599, 7.411], [1.225, 6.528, 10.254], [3.308, 7.849, 7.121], [2.809, 2.745, 10.422], [1.146, 7.757, 9.224], [9.756, 0.917, 10.071], [7.058, 3.302, 6.011], [7.856, 8.688, 10.713], [4.821, 6.289, 11.323], [5.545, 3.432, 5.394], [0.199, 7.421, 7.907], [8.757, 2.117, 12.125], [9.458, 7.329, 21.015], [4.203, 7.677, 16.765], [4.278, 3.757, 23.085], [0.396, 3.76, 24.56], [0.579, 10.09, 17.364], [6.25, 8.236, 16.753], [5.693, 5.512, 22.602], [3.164, 5.506, 22.797], [2.838, 0.255, 24.608], [4.573, 8.303, 13.121], [6.941, 2.006, 24.186], [0.237, 8.962, 20.392], [8.415, 5.507, 22.798], [6.942, 9.005, 24.186], [9.636, 3.8, 20.952], [9.827, 5.736, 16.268], [9.683, 8.85, 18.705], [8.087, 7.255, 24.609], [5.647, 3.76, 24.558], [5.69, 2.01, 22.6], [5.296, 5.464, 20.189], [1.693, 9.004, 24.187], [6.154, 5.503, 18.184], [7.279, 0.942, 20.012], [1.692, 5.506, 24.188], [4.279, 7.257, 23.087], [6.881, 4.044, 20.411], [3.895, 4.149, 15.911], [1.692, 2.006, 24.186], [0.396, 0.259, 24.559], [1.705, 2.932, 20.14], [9.529, 3.757, 23.086], [9.528, 7.258, 23.086], [0.396, 7.261, 24.562], [0.442, 2.01, 22.602], [0.924, 5.094, 18.195], [9.653, 0.168, 21.003], [10.441, 6.936, 17.875], [8.311, 5.44, 20.522], [3.165, 9.006, 22.798], [10.11, 2.261, 18.36], [0.606, 5.977, 12.114], [8.088, 0.255, 24.608], [8.292, 3.656, 16.61], [4.53, 5.672, 16.944], [4.309, 3.826, 20.981], [2.837, 7.253, 24.61], [3.164, 2.008, 22.796], [1.233, 10.47, 19.39], [8.414, 9.007, 22.797], [5.722, 2.05, 20.428], [2.838, 3.756, 24.611], [1.311, 7.462, 19.505], [9.528, 0.257, 23.084], [2.401, 0.05, 16.686], [7.776, 5.574, 16.856], [1.086, 3.085, 15.771], [4.277, 0.257, 23.085], [5.646, 0.261, 24.558], [0.443, 5.511, 22.603], [8.414, 2.008, 22.796], [5.646, 7.26, 24.561], [10.319, 3.839, 17.005], [0.442, 9.01, 22.602], [6.191, 6.251, 15.799], [8.859, 5.744, 18.658], [6.943, 5.506, 24.187], [5.693, 9.01, 22.603], [4.103, 6.97, 20.953], [8.18, 7.65, 16.793], [8.088, 3.756, 24.61], [0.017, 2.047, 20.31], [4.553, 0.437, 20.944], [1.965, 5.185, 13.154], [3.658, 9.361, 14.97], [6.16, 9.101, 18.5], [9.316, 8.622, 14.594], [3.657, 9.047, 19.326], [2.504, 9.792, 12.144], [0.793, 8.242, 16.594], [9.682, 0.149, 16.187], [1.954, 5.22, 20.418], [5.243, 2.125, 18.532], [7.315, 9.174, 20.489], [5.916, 9.718, 15.599], [7.452, 1.265, 17.33], [2.945, 2.444, 17.86], [2.635, 3.36, 14.164], [6.85, 6.8, 20.492], [3.709, 5.341, 18.765]]}, "structure_after_r2SCAN": {"cell_angstrom": [10.5, 10.5, 30.0], "elements": "O Si Si O O Si Si O O Si O O Si O O O O O Si O O O O O O O O O Si O O Si O O O Si Si O O O Si O O O Si O O Si O O Si Si Si O Si O O O O Si O O Si Si Si O Si Si O O O O O O Hf O Hf Hf O O O O Hf Hf O Hf O O O O O O Hf Hf O O Hf Hf O O Hf O O Hf Hf O O O O Hf Hf O O Hf O O Hf O O O O O Hf O O Hf O Hf O Hf O O O O Hf O O O Hf O O O O Hf O O La O Ra Ra O O O La O La O Ra Ra La O O", "tags": "011101000001011010001111010101010000000011110111101000111001010111011001112211222121221112221211221122122221111211211122121212111222221211221121111111111111111111", "positions_angstrom": [[0.079, 10.281, 7.741], [8.827, 3.575, 11.36], [8.129, 6.174, 12.344], [1.515, 3.417, 9.821], [1.404, 2.57, 7.537], [6.876, 3.202, 9.186], [5.028, 10.358, 7.106], [2.867, 2.865, 5.427], [10.083, 4.404, 7.761], [9.795, 4.608, 6.15], [2.537, 8.238, 8.51], [6.224, 1.845, 9.771], [1.362, 2.436, 5.916], [9.426, 6.185, 13.287], [4.793, 0.401, 11.317], [9.0, 10.304, 5.582], [8.582, 7.224, 11.105], [5.268, 10.115, 8.685], [1.043, 3.939, 8.337], [8.203, 4.44, 5.798], [8.51, 9.22, 9.313], [6.818, 6.894, 12.958], [2.559, 1.874, 11.808], [0.668, 8.995, 10.175], [4.459, 1.349, 6.802], [0.161, 0.029, 12.352], [0.972, 0.906, 5.526], [6.32, 8.443, 10.91], [0.024, 10.211, 6.104], [3.858, 3.868, 11.006], [4.045, 9.175, 6.573], [3.467, 0.53, 12.243], [6.815, 3.069, 7.581], [0.403, 8.743, 5.582], [2.076, 5.134, 7.942], [9.358, 0.05, 8.794], [3.682, 5.298, 8.164], [0.218, 3.483, 5.389], [10.279, 6.094, 5.7], [7.656, 1.917, 5.463], [5.571, 7.535, 12.078], [0.84, 7.994, 12.66], [10.229, 4.305, 11.464], [3.601, 1.686, 9.438], [0.621, 7.326, 6.323], [6.078, 4.515, 9.706], [3.735, 0.758, 13.802], [4.976, 0.836, 9.769], [8.287, 9.927, 11.768], [2.228, 7.192, 6.112], [1.063, 9.276, 11.735], [4.264, 2.882, 6.273], [7.805, 0.562, 6.327], [8.265, 0.832, 7.872], [9.356, 0.668, 11.607], [7.738, 4.63, 11.991], [8.355, 3.308, 9.824], [6.435, 10.212, 6.323], [4.238, 3.925, 7.531], [4.654, 5.092, 10.245], [4.31, 6.599, 7.411], [1.279, 6.508, 10.249], [3.308, 7.849, 7.121], [2.836, 2.722, 10.435], [1.149, 7.732, 9.214], [9.784, 0.917, 10.064], [7.058, 3.302, 6.011], [7.911, 8.684, 10.723], [4.842, 6.306, 11.276], [5.545, 3.432, 5.394], [0.199, 7.421, 7.907], [8.844, 2.104, 12.147], [10.041, 6.891, 21.06], [4.642, 7.429, 16.845], [4.82, 3.364, 23.139], [0.938, 3.367, 24.613], [0.955, 9.869, 17.482], [6.685, 7.937, 16.793], [6.235, 5.119, 22.656], [3.705, 5.114, 22.851], [3.38, -0.137, 24.662], [4.614, 8.28, 13.087], [7.483, 1.613, 24.239], [0.661, 8.602, 20.446], [8.957, 5.115, 22.851], [7.484, 8.613, 24.24], [10.133, 3.411, 20.986], [10.277, 5.444, 16.284], [10.116, 8.56, 18.763], [8.629, 6.863, 24.663], [6.188, 3.367, 24.611], [6.232, 1.617, 22.654], [5.826, 5.161, 20.216], [2.234, 8.612, 24.241], [6.611, 5.251, 18.214], [7.864, 0.728, 19.926], [2.234, 5.113, 24.242], [4.821, 6.865, 23.14], [7.395, 3.714, 20.457], [4.231, 4.003, 15.88], [2.234, 1.614, 24.239], [0.938, -0.133, 24.613], [2.222, 2.676, 20.241], [10.071, 3.364, 23.139], [10.07, 6.866, 23.14], [0.938, 6.869, 24.615], [0.983, 1.618, 22.656], [1.376, 4.842, 18.211], [10.051, -0.197, 21.067], [10.855, 6.695, 17.815], [8.881, 5.096, 20.552], [3.706, 8.613, 22.851], [10.753, 1.91, 18.381], [0.678, 5.963, 12.121], [8.63, -0.137, 24.662], [8.756, 3.365, 16.653], [4.955, 5.427, 16.98], [4.894, 3.437, 21.008], [3.379, 6.861, 24.664], [3.706, 1.616, 22.85], [1.63, 10.235, 19.558], [8.956, 8.615, 22.851], [6.294, 1.795, 20.508], [3.38, 3.363, 24.665], [1.791, 7.235, 19.471], [10.07, -0.135, 23.138], [2.818, -0.233, 16.875], [8.226, 5.282, 16.859], [1.489, 2.857, 15.757], [4.819, -0.135, 23.138], [6.188, -0.132, 24.612], [0.985, 5.119, 22.657], [8.956, 1.615, 22.849], [6.187, 6.868, 24.615], [10.755, 3.562, 17.048], [0.984, 8.618, 22.655], [6.606, 5.949, 15.828], [9.326, 5.422, 18.675], [7.485, 5.113, 24.241], [6.235, 8.617, 22.656], [4.613, 6.607, 20.997], [8.623, 7.345, 16.822], [8.63, 3.363, 24.664], [0.59, 1.648, 20.337], [5.305, 0.009, 21.008], [2.03, 5.15, 13.169], [4.014, 9.207, 15.086], [6.642, 8.814, 18.531], [9.496, 8.614, 14.544], [4.068, 8.83, 19.335], [2.583, 9.748, 11.858], [1.133, 8.075, 16.587], [10.111, 0.002, 16.273], [2.437, 5.014, 20.426], [5.718, 1.725, 18.632], [7.653, 8.9, 20.552], [6.38, 9.417, 15.615], [7.814, 0.975, 17.193], [3.358, 2.24, 17.87], [2.917, 3.346, 14.091], [7.398, 6.454, 20.557], [4.204, 4.985, 18.818]]}, "run_times": ["melt and quench of 2 cells with the learned potential PET-MAD, 64 runs (162 atoms): 2,928 to 5,736 s each on 4 vCPUs (AMD EPYC, Intel Xeon).", "r²SCAN relaxation, 128 runs (162 atoms): 255 to 2,929 s each on 16 vCPUs (AMD EPYC, Intel Xeon).", "HSE06 single point, 4 runs (162 atoms): 498 to 577 s each on 16 vCPUs (AMD EPYC)."]}